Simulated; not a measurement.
{"formula": "RbSc(SeO3)2", "space_group": "P6_3mc", "property": "second-order optical susceptibility", "method": {"name": "r²SCAN perturbation theory to third order, for the electrons at low frequency with the ions held", "program": "The DFT code, with our own scripts for the figures over directions", "known_error": "In our tests on 17 crystals with gaps over 1.5 eV in r²SCAN, a main entry was typically 15% from the one measured with infrared light and at worst 3 times it, in NaNO₂, and small entries were far rougher."}, "notes": ["The response has local fields but no excitons, and keeps r²SCAN's own gap, which is about 4.7 eV on its k-mesh, though a mesh can miss the band edges.", "d is half of χ⁽²⁾, in Voigt's notation with x along a and z along c. Symmetry, and Kleinman's at low frequency, gives the entries that aren't listed, and all change sign in the inverted crystal.", "A powder's d is Kurtz and Perry's root mean square over orientations, which ignores phase matching. The largest d is a size, without its sign.", "Miller's ratio is the powder's d over the cube of the mean linear susceptibility.", "The remaining notes are on the crystal's structure and ground state.", "The gap in r²SCAN is typically 20 to 30% too narrow, by our tests."], "values": {"powder_d_pm_per_V": 0.61, "largest_d_with_pump_and_harmonic_polarised_alike_pm_per_V": 1.04, "light_polarised_for_that_d": "along c", "d_pm_per_V": {"d33": -1.04, "d31": -0.32}, "refractive_indices_for_light_polarised": {"across c": 1.839, "along c": 1.613}, "miller_ratio_pm_per_V": 0.064}, "structure": {"cell": {"a": 5.622, "c": 12.263}, "sites": [["Rb", "2b", "1/3", "2/3", 0], ["Sc", "2b", "1/3", "2/3", 0.3092], ["Se", "2a", 0, 0, 0.3441], ["Se", "2b", "1/3", "2/3", 0.6527], ["O", "6c", 0.1559, 0.8441, 0.4084], ["O", "6c", 0.4904, 0.5096, 0.7119]], "relaxed_in": "r²SCAN", "starting_structure": "a measured one from the Crystallography Open Database"}, "ground_state": {"method": "r²SCAN", "program": "dft", "energy_above_hull_meV_per_atom": 0, "magnetic_order": "none"}, "run_times": {"this_property": ["r²SCAN DFPT Raman tensors and χ⁽²⁾ with their ground state (20 atoms, 18 k-points, 32-point k-mesh for the density and further k-points of its own for the field's response): 1.8 min on 16 vCPUs (AMD EPYC)."]}}